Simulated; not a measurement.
{"material": "Rh₂Sb on β-Ga₂O₃(100)", "family": "contacts to zinc oxide and gallium oxide", "design": {"semiconductor": "beta-Ga2O3", "face": "(100)", "contact": "Rh2Sb"}, "name": "Rh₂Sb on β-Ga₂O₃(100)", "semiconductor": "beta-Ga2O3", "semiconductor_face": "(100)", "contact": "Rh2Sb", "contact_structure": "relaxed from COD 7222905", "contact_space_group": "Pnma", "spin": "none, so any magnetic order is left out", "terminating_element": null, "segregated_element": null, "method": "Periodic cells of alternating semiconductor and contact, each with two interfaces and its own orientation of the contact, which takes the strain. The learned potential PET-MAD chose each cell's endings and arrangement. The DFT code then relaxed all but the semiconductor's middle in r²SCAN (PAW, 480 eV). A barrier joins r²SCAN's Fermi level to the bulk's HSE06 band edges through the electrostatic potential in that middle. It and the interface energy are means of the cell's two interfaces. The interface energy is against the bulk semiconductor and the strained contact, whose strain energy is the learned potential's, at the chemical potentials given, which are in the middle of any range that is left free, and against the pure element for any added atoms. That with no reservoir has each cell at the potentials that favour it least, of those that the two crystals allow. A relaxation has settled once its forces are under 0.12 eV/Å and the next step promises under 0.03 eV, or once they are under 0.35 eV/Å and two steps have gained under 0.03 eV.", "check_against_measurements": {"summary": "This method failed its comparison with measurements on such contacts. Against published electron barriers of 28 contacts on ZnO and β-Ga₂O₃, it was 0.57 eV off (root mean square), and 0.28 eV too low on average. The difference between two contacts was 0.75 eV off, which is worse than the 0.25 eV of predicting none, as it makes barriers vary with the metal far more than measured ones do. Compounds and interface energies are unchecked. That comparison came before the search was made to favour stoichiometric faces, and a rerun of most of its cases was still worse than predicting none. The calculated gaps of ZnO and β-Ga₂O₃ are only 2.50 and 4.19 eV, against a measured 3.35 (as quoted in Allen's thesis, University of Canterbury, 2008) and 4.88 (as quoted by Mock et al., Physical Review B 96, 245205, 2017), so hole barriers are probably too low. So these values are this method's, and aren't known to be a real contact's.", "properties": {}}, "notes": ["every interface is clean and at 0 K; the search lets the outer 3 to 4 Å of each crystal mix, which for a reactive metal can take up most or all of the contact, as that may be only 11 Å thick", "the search is short and can miss the lowest arrangement, and the barriers have no image lowering or band bending", "the k-mesh is shifted to leave out the zone's centre, so states at a band's very edge aren't sampled; a negative barrier means that the Fermi level lies in the band, and its size is rough", "in choosing the cells, any more or less O than a stoichiometric face has was priced at whichever end of the semiconductor's range of chemical potentials favours it least"], "caution": "Some of these results are doubtful; see the notes after them.", "electron_barrier_eV": 0.84, "hole_barrier_eV": 3.35, "hse06_band_gap_eV": 4.19, "interface_energy_J_per_m2": 1.36, "interface_energy_with_no_reservoir_J_per_m2": 1.67, "values_are": "means over the cells", "cells_without_a_result": 0, "barrier_standard_error_eV": 0.23, "barrier_standard_error_is": "from these cells' scatter", "chemical_potentials_against_the_elements_eV": {"Ga": -2.61, "O": -1.74, "Rh": -0.28, "Sb": -0.55}, "cells": [{"contact_face": "(011)", "contact_strains_percent": [1.3, 0.1], "area_angstrom2": 52.9, "formula": "Ga48O72Rh25Sb16", "electron_barrier_eV": 0.46, "hole_barrier_eV": 3.72, "interface_energy_J_per_m2": 1.32, "k_mesh": [6, 4, 1], "largest_force_eV_per_angstrom": 0.076, "relaxation_settled": true, "thickest_mixed_layer_angstrom": 0.0, "contact_atoms": 41, "contact_atoms_over_3.6_angstrom_from_the_semiconductors": 36, "structure_from_the_learned_potential": {"lattice_angstrom": [[0.0, 5.808, 0.0], [-9.115, 0.0, 0.0], [2.072, 1.702, 39.096]], "species": ["Rh", "Rh", "Rh", "Rh", "Rh", "Rh", "Sb", "Sb", "Sb", "Sb", "Rh", "O", "O", "O", "O", "O", "O", "Ga", "Ga", "Ga", "Ga", "Ga", "Ga", "O", "O", "O", "O", "O", "O", "Ga", "Ga", "Ga", "Ga", "Ga", "Ga", "O", "O", "O", "O", "O", "O", "O", "O", "O", "O", "O", "O", "Ga", "Ga", "Ga", "Ga", "Ga", "Ga", "O", "O", "O", "O", "O", "O", "Ga", "Ga", "Ga", "Ga", "Ga", "Ga", "O", "O", "O", "O", "O", "O", "O", "O", "O", "O", "O", "O", "Ga", "Ga", "Ga", "Ga", "Ga", "Ga", "O", "O", "O", "O", "O", "O", "Ga", "Ga", "Ga", "Ga", "Ga", "Ga", "O", "O", "O", "O", "O", "O", "O", "O", "O", "O", "O", "O", "Ga", "Ga", "Ga", "Ga", "Ga", "Ga", "O", "O", "O", "O", "O", "O", "Ga", "Ga", "Ga", "Ga", "Ga", "Ga", "O", "O", "O", "O", "O", "O", "Sb", "Sb", "Sb", "Sb", "Rh", "Rh", "Rh", "Rh", "Rh", "Rh", "Rh", "Rh", "Sb", "Sb", "Sb", "Sb", "Rh", "Rh", "Rh", "Rh", "Rh", "Rh", "Rh", "Rh", "Sb", "Sb", "Sb", "Sb", "Rh", "Rh"], "cartesian_positions_angstrom": [[-5.6, 0.941, -15.997], [-1.08, 4.202, -15.962], [-4.945, 3.767, -15.723], [-0.386, 1.373, -15.62], [-7.595, 4.975, -14.788], [-3.025, 0.134, -14.72], [-2.731, 2.745, -14.504], [-7.347, 2.394, -14.494], [-0.711, 5.524, -13.628], [-5.311, 5.278, -13.62], [-5.01, 2.043, -13.398], [-4.535, 1.67, -11.077], [-7.625, 1.671, -11.011], [-1.511, 1.683, -11.011], [-7.617, 4.206, -10.991], [-1.514, 4.206, -10.965], [-4.531, 4.197, -10.947], [-6.107, 2.946, -10.792], [-3.01, 2.947, -10.714], [0.001, 2.936, -10.694], [-7.601, 0.041, -10.088], [-4.551, 0.043, -10.076], [-1.514, 0.055, -10.068], [-6.074, 0.076, -9.056], [0.003, 0.058, -9.032], [-3.038, 0.082, -9.039], [-6.075, 2.902, -8.887], [-3.035, 2.901, -8.837], [-0.004, 2.908, -8.822], [-4.569, 2.946, -7.821], [-7.579, 2.941, -7.817], [-1.522, 2.944, -7.784], [-6.076, 5.771, -7.06], [-9.111, 5.761, -7.057], [-3.042, 5.769, -7.054], [-4.561, 4.568, -7.001], [-7.586, 4.564, -6.996], [-1.523, 4.571, -6.98], [-4.562, 1.349, -6.89], [-7.588, 1.344, -6.888], [-1.52, 1.34, -6.878], [-3.043, 0.156, -5.061], [0.005, 0.154, -5.064], [-6.075, 0.155, -5.061], [-3.038, 2.77, -4.931], [0.0, 2.77, -4.931], [-6.076, 2.77, -4.931], [-1.519, 1.561, -4.864], [-7.596, 1.561, -4.864], [-4.557, 1.561, -4.864], [-3.038, 4.38, -4.054], [0.0, 4.38, -4.054], [-6.076, 4.38, -4.054], [-1.519, 4.423, -3.02], [-7.596, 4.423, -3.02], [-4.557, 4.423, -3.02], [-1.519, 1.426, -2.931], [-7.596, 1.426, -2.931], [-4.557, 1.426, -2.931], [0.0, 1.469, -1.897], [-6.076, 1.469, -1.897], [-3.038, 1.469, -1.897], [-1.519, 4.288, -1.087], [-7.596, 4.288, -1.087], [-4.557, 4.288, -1.087], [0.0, 3.079, -1.02], [-6.076, 3.079, -1.02], [-3.038, 3.079, -1.02], [0.0, 5.69, -0.913], [-6.076, 5.69, -0.913], [-3.038, 5.69, -0.913], [-1.519, 4.504, 0.913], [-7.596, 4.504, 0.913], [-4.557, 4.504, 0.913], [-1.519, 1.308, 1.02], [-7.596, 1.308, 1.02], [-4.557, 1.308, 1.02], [0.0, 0.099, 1.087], [-6.076, 0.099, 1.087], [-3.038, 0.099, 1.087], [-1.519, 2.918, 1.897], [-7.596, 2.918, 1.897], [-4.557, 2.918, 1.897], [0.0, 2.961, 2.931], [-6.076, 2.961, 2.931], [-3.038, 2.961, 2.931], [0.0, 5.772, 3.02], [-6.076, 5.772, 3.02], [-3.038, 5.772, 3.02], [-7.596, 0.006, 4.054], [-4.557, 0.006, 4.054], [-1.519, 0.006, 4.054], [0.0, 2.826, 4.864], [-6.076, 2.826, 4.864], [-3.038, 2.826, 4.864], [-7.596, 1.616, 4.931], [-4.557, 1.616, 4.931], [-1.519, 1.616, 4.931], [-7.597, 4.229, 5.058], [-4.556, 4.23, 5.058], [-1.519, 4.229, 5.058], [-6.076, 3.043, 6.879], [-3.037, 3.042, 6.882], [-0.0, 3.042, 6.882], [-6.078, 5.626, 6.975], [-0.001, 5.626, 6.981], [-3.038, 5.626, 6.98], [-4.559, 4.429, 7.06], [-1.52, 4.427, 7.058], [-7.597, 4.428, 7.06], [-6.076, 1.44, 7.793], [-3.033, 1.44, 7.8], [-9.116, 1.44, 7.802], [-4.556, 1.47, 8.83], [-7.593, 1.473, 8.832], [-1.518, 1.474, 8.844], [-4.562, 4.322, 9.04], [-1.52, 4.322, 9.041], [-7.594, 4.323, 9.042], [-3.041, 4.341, 10.078], [0.001, 4.341, 10.081], [-6.077, 4.339, 10.096], [-4.564, 1.444, 10.709], [-7.589, 1.446, 10.713], [-1.519, 1.44, 10.733], [-9.109, 0.184, 10.985], [-3.043, 0.179, 10.99], [-6.074, 0.177, 10.998], [-6.077, 2.7, 11.012], [-3.043, 2.702, 11.014], [0.002, 2.708, 11.026], [-3.774, 4.285, 13.661], [-8.331, 4.313, 13.658], [-1.642, 1.578, 14.497], [-6.204, 1.191, 14.536], [-1.488, 4.778, 14.785], [-6.046, 3.797, 14.791], [-8.633, 2.646, 15.672], [-4.071, 0.127, 15.684], [-3.408, 2.954, 15.969], [-7.977, 5.625, 15.98], [-1.492, 0.901, 17.034], [-6.055, 1.873, 17.056], [-5.788, 4.522, 17.217], [-1.233, 4.06, 17.219], [-8.311, 1.208, 18.259], [-3.743, 1.566, 18.246], [-3.465, 4.791, 18.379], [-8.024, 3.789, 18.373], [-1.556, 2.605, 19.4], [-6.118, 0.164, 19.4], [-0.852, 5.519, 19.716], [-5.411, 3.063, 19.703], [-3.507, 0.877, 20.757], [-8.06, 1.892, 20.766], [-7.778, 4.48, 20.868], [-3.219, 4.091, 20.877], [-1.19, 1.163, 21.907], [-5.743, 1.617, 21.886], [-5.48, 4.774, 22.057], [-0.899, 3.78, 22.066]]}, "structure_relaxed_in_r2scan": {"lattice_angstrom": [[0.0, 5.808, 0.0], [-9.115, 0.0, 0.0], [2.124, 1.676, 39.226]], "species": ["Rh", "Rh", "Rh", "Rh", "Rh", "Rh", "Sb", "Sb", "Sb", "Sb", "Rh", "O", "O", "O", "O", "O", "O", "Ga", "Ga", "Ga", "Ga", "Ga", "Ga", "O", "O", "O", "O", "O", "O", "Ga", "Ga", "Ga", "Ga", "Ga", "Ga", "O", "O", "O", "O", "O", "O", "O", "O", "O", "O", "O", "O", "Ga", "Ga", "Ga", "Ga", "Ga", "Ga", "O", "O", "O", "O", "O", "O", "Ga", "Ga", "Ga", "Ga", "Ga", "Ga", "O", "O", "O", "O", "O", "O", "O", "O", "O", "O", "O", "O", "Ga", "Ga", "Ga", "Ga", "Ga", "Ga", "O", "O", "O", "O", "O", "O", "Ga", "Ga", "Ga", "Ga", "Ga", "Ga", "O", "O", "O", "O", "O", "O", "O", "O", "O", "O", "O", "O", "Ga", "Ga", "Ga", "Ga", "Ga", "Ga", "O", "O", "O", "O", "O", "O", "Ga", "Ga", "Ga", "Ga", "Ga", "Ga", "O", "O", "O", "O", "O", "O", "Sb", "Sb", "Sb", "Sb", "Rh", "Rh", "Rh", "Rh", "Rh", "Rh", "Rh", "Rh", "Sb", "Sb", "Sb", "Sb", "Rh", "Rh", "Rh", "Rh", "Rh", "Rh", "Rh", "Rh", "Sb", "Sb", "Sb", "Sb", "Rh", "Rh"], "cartesian_positions_angstrom": [[-5.646, 0.958, -16.076], [-1.144, 4.294, -16.054], [-4.933, 3.787, -15.771], [-0.339, 1.409, -15.723], [-7.572, 4.98, -14.842], [-3.018, 0.266, -14.779], [-2.703, 2.824, -14.52], [-7.354, 2.424, -14.554], [-0.705, 5.574, -13.733], [-5.27, 5.31, -13.692], [-5.028, 2.08, -13.5], [-4.546, 1.668, -11.016], [-7.619, 1.675, -10.962], [-1.512, 1.683, -10.963], [-7.611, 4.196, -10.932], [-1.514, 4.194, -10.92], [-4.541, 4.191, -10.901], [-6.097, 2.938, -10.768], [-3.022, 2.94, -10.721], [0.001, 2.935, -10.684], [-7.602, 0.039, -10.072], [-4.555, 0.042, -10.058], [-1.516, 0.046, -10.066], [-6.078, 0.065, -9.018], [-0.001, 0.056, -9.005], [-3.036, 0.07, -9.01], [-6.077, 2.902, -8.851], [-3.037, 2.903, -8.822], [-0.003, 2.91, -8.798], [-4.566, 2.948, -7.817], [-7.583, 2.945, -7.805], [-1.527, 2.946, -7.786], [-6.077, 5.767, -7.056], [-9.113, 5.76, -7.054], [-3.041, 5.766, -7.053], [-4.56, 4.564, -6.966], [-7.59, 4.562, -6.958], [-1.524, 4.565, -6.948], [-4.561, 1.347, -6.87], [-7.591, 1.343, -6.866], [-1.522, 1.34, -6.86], [-3.043, 0.163, -5.039], [0.002, 0.162, -5.04], [-6.075, 0.163, -5.039], [-3.038, 2.77, -4.931], [0.0, 2.77, -4.931], [-6.076, 2.77, -4.931], [-1.519, 1.561, -4.864], [-7.596, 1.561, -4.864], [-4.557, 1.561, -4.864], [-3.038, 4.38, -4.054], [0.0, 4.38, -4.054], [-6.076, 4.38, -4.054], [-1.519, 4.423, -3.02], [-7.596, 4.423, -3.02], [-4.557, 4.423, -3.02], [-1.519, 1.426, -2.931], [-7.596, 1.426, -2.931], [-4.557, 1.426, -2.931], [0.0, 1.469, -1.897], [-6.076, 1.469, -1.897], [-3.038, 1.469, -1.897], [-1.519, 4.288, -1.087], [-7.596, 4.288, -1.087], [-4.557, 4.288, -1.087], [0.0, 3.079, -1.02], [-6.076, 3.079, -1.02], [-3.038, 3.079, -1.02], [0.0, 5.69, -0.913], [-6.076, 5.69, -0.913], [-3.038, 5.69, -0.913], [-1.519, 4.504, 0.913], [-7.596, 4.504, 0.913], [-4.557, 4.504, 0.913], [-1.519, 1.308, 1.02], [-7.596, 1.308, 1.02], [-4.557, 1.308, 1.02], [0.0, 0.099, 1.087], [-6.076, 0.099, 1.087], [-3.038, 0.099, 1.087], [-1.519, 2.918, 1.897], [-7.596, 2.918, 1.897], [-4.557, 2.918, 1.897], [0.0, 2.961, 2.931], [-6.076, 2.961, 2.931], [-3.038, 2.961, 2.931], [0.0, 5.772, 3.02], [-6.076, 5.772, 3.02], [-3.038, 5.772, 3.02], [-7.596, 0.006, 4.054], [-4.557, 0.006, 4.054], [-1.519, 0.006, 4.054], [0.0, 2.826, 4.864], [-6.076, 2.826, 4.864], [-3.038, 2.826, 4.864], [-7.596, 1.616, 4.931], [-4.557, 1.616, 4.931], [-1.519, 1.616, 4.931], [-7.598, 4.221, 5.034], [-4.556, 4.221, 5.034], [-1.519, 4.221, 5.034], [-6.078, 3.045, 6.858], [-3.037, 3.044, 6.861], [-0.002, 3.043, 6.862], [-6.078, 5.626, 6.936], [-0.002, 5.627, 6.943], [-3.037, 5.627, 6.942], [-4.558, 4.43, 7.054], [-1.519, 4.428, 7.054], [-7.597, 4.429, 7.054], [-6.079, 1.435, 7.776], [-3.034, 1.435, 7.786], [-9.119, 1.435, 7.789], [-4.56, 1.467, 8.793], [-7.595, 1.469, 8.798], [-1.52, 1.47, 8.812], [-4.56, 4.327, 9.006], [-1.519, 4.328, 9.011], [-7.596, 4.328, 9.009], [-3.041, 4.341, 10.065], [0.001, 4.342, 10.068], [-6.077, 4.338, 10.072], [-4.563, 1.443, 10.682], [-7.591, 1.443, 10.69], [-1.521, 1.444, 10.714], [-9.113, 0.192, 10.925], [-3.045, 0.188, 10.927], [-6.075, 0.184, 10.932], [-6.076, 2.691, 10.945], [-3.044, 2.694, 10.947], [0.002, 2.698, 10.957], [-3.807, 4.312, 13.783], [-8.355, 4.301, 13.775], [-1.681, 1.591, 14.544], [-6.276, 1.197, 14.608], [-1.515, 4.834, 14.883], [-6.068, 3.755, 14.905], [-8.685, 2.621, 15.77], [-4.14, 0.159, 15.788], [-3.37, 2.99, 16.065], [-7.94, 5.575, 16.095], [-1.498, 0.88, 17.108], [-6.057, 1.914, 17.144], [-5.765, 4.509, 17.326], [-1.209, 4.081, 17.307], [-8.326, 1.224, 18.325], [-3.751, 1.558, 18.326], [-3.44, 4.803, 18.45], [-8.014, 3.786, 18.453], [-1.576, 2.596, 19.464], [-6.144, 0.194, 19.457], [-0.806, 5.506, 19.815], [-5.352, 3.09, 19.803], [-3.478, 0.88, 20.852], [-8.046, 1.919, 20.828], [-7.738, 4.478, 20.954], [-3.171, 4.118, 20.95], [-1.173, 1.197, 21.98], [-5.734, 1.597, 21.945], [-5.437, 4.813, 22.138], [-0.873, 3.777, 22.164]]}}, {"contact_face": "(001)", "contact_strains_percent": [0.1, -2.9], "area_angstrom2": 70.6, "formula": "Ga64O96Rh52Sb32", "electron_barrier_eV": 1.24, "hole_barrier_eV": 2.94, "interface_energy_J_per_m2": 1.35, "rough_electron_barriers_at_the_semiconductors_upper_and_lower_faces_from_the_field_in_its_middle_eV": [1.3, 1.19], "k_mesh": [6, 2, 1], "largest_force_eV_per_angstrom": 0.069, "relaxation_settled": true, "thickest_mixed_layer_angstrom": 0.0, "contact_atoms": 84, "contact_atoms_over_3.6_angstrom_from_the_semiconductors": 79, "structure_from_the_learned_potential": {"lattice_angstrom": [[0.0, 5.808, 0.0], [-12.153, 0.0, 0.0], [4.754, 0.095, 46.801]], "species": ["Rh", "Rh", "Rh", "Sb", "Sb", "Sb", "Rh", "Rh", "Rh", "Rh", "Sb", "Sb", "Sb", "O", "O", "O", "O", "O", "O", "O", "O", "Ga", "Ga", "Ga", "Ga", "Ga", "Ga", "Ga", "Ga", "O", "O", "O", "O", "O", "O", "O", "O", "Ga", "Ga", "Ga", "Ga", "Ga", "Ga", "Ga", "Ga", "O", "O", "O", "O", "O", "O", "O", "O", "O", "O", "O", "O", "O", "O", "O", "O", "Ga", "Ga", "Ga", "Ga", "Ga", "Ga", "Ga", "Ga", "O", "O", "O", "O", "O", "O", "O", "O", "Ga", "Ga", "Ga", "Ga", "Ga", "Ga", "Ga", "Ga", "O", "O", "O", "O", "O", "O", "O", "O", "O", "O", "O", "O", "O", "O", "O", "O", "Ga", "Ga", "Ga", "Ga", "Ga", "Ga", "Ga", "Ga", "O", "O", "O", "O", "O", "O", "O", "O", "Ga", "Ga", "Ga", "Ga", "Ga", "Ga", "Ga", "Ga", "O", "O", "O", "O", "O", "O", "O", "O", "O", "O", "O", "O", "O", "O", "O", "O", "Ga", "Ga", "Ga", "Ga", "Ga", "Ga", "Ga", "Ga", "O", "O", "O", "O", "O", "O", "O", "O", "Ga", "Ga", "Ga", "Ga", "Ga", "Ga", "Ga", "Ga", "O", "O", "O", "O", "O", "O", "O", "O", "Sb", "Sb", "Sb", "Sb", "Sb", "Rh", "Rh", "Rh", "Rh", "Rh", "Rh", "Sb", "Sb", "Sb", "Rh", "Rh", "Rh", "Rh", "Rh", "Rh", "Sb", "Sb", "Sb", "Rh", "Rh", "Rh", "Rh", "Rh", "Rh", "Sb", "Sb", "Sb", "Rh", "Rh", "Rh", "Rh", "Rh", "Rh", "Sb", "Sb", "Sb", "Rh", "Rh", "Rh", "Rh", "Rh", "Rh", "Sb", "Sb", "Sb", "Rh", "Rh", "Rh", "Rh", "Rh", "Rh", "Sb", "Sb", "Sb", "Rh", "Rh", "Rh", "Rh", "Rh", "Rh", "Sb", "Sb", "Sb", "Rh", "Rh", "Rh"], "cartesian_positions_angstrom": [[-10.834, 4.154, -16.437], [-6.774, 4.087, -16.263], [-2.739, 4.09, -16.259], [-8.701, 5.598, -15.552], [-0.813, 5.598, -15.557], [-4.758, 5.552, -15.519], [-0.662, 2.344, -15.318], [-4.744, 2.263, -15.334], [-8.861, 2.349, -15.3], [-10.835, 0.415, -14.359], [-6.78, 2.826, -13.941], [-2.715, 2.839, -13.928], [-10.848, 3.27, -13.932], [-4.562, 1.685, -11.008], [-1.509, 1.68, -11.003], [-7.606, 1.68, -10.995], [-10.632, 1.677, -11.01], [-4.563, 4.217, -10.996], [-1.504, 4.211, -10.984], [-7.613, 4.208, -10.975], [-10.63, 4.205, -10.95], [-3.042, 2.95, -10.748], [-12.161, 2.938, -10.704], [-6.074, 2.95, -10.734], [-9.112, 2.939, -10.689], [-4.558, 0.051, -10.092], [-1.517, 0.046, -10.081], [-7.597, 0.045, -10.075], [-10.632, 0.051, -10.069], [-3.039, 0.059, -9.042], [-6.075, 0.06, -9.037], [0.0, 0.064, -9.029], [-9.114, 0.064, -9.025], [-3.038, 2.915, -8.849], [-12.151, 2.91, -8.821], [-6.079, 2.915, -8.84], [-9.116, 2.91, -8.811], [-1.528, 2.947, -7.803], [-4.555, 2.946, -7.813], [-10.637, 2.949, -7.782], [-7.588, 2.947, -7.792], [-3.041, 5.766, -7.065], [-6.073, 5.765, -7.063], [-0.004, 5.766, -7.058], [-9.113, 5.765, -7.055], [-4.556, 4.564, -6.976], [-1.522, 4.566, -6.972], [-10.635, 4.57, -6.96], [-7.593, 4.567, -6.966], [-4.557, 1.347, -6.882], [-1.523, 1.346, -6.878], [-10.634, 1.344, -6.87], [-7.592, 1.345, -6.874], [-3.039, 0.158, -5.056], [-0.002, 0.158, -5.053], [-9.113, 0.158, -5.052], [-6.073, 0.158, -5.055], [-3.038, 2.77, -4.931], [0.0, 2.77, -4.931], [-9.115, 2.77, -4.931], [-6.076, 2.77, -4.931], [-1.519, 1.561, -4.864], [-10.634, 1.561, -4.864], [-7.596, 1.561, -4.864], [-4.557, 1.561, -4.864], [-3.038, 4.38, -4.054], [0.0, 4.38, -4.054], [-9.115, 4.38, -4.054], [-6.076, 4.38, -4.054], [-1.519, 4.423, -3.02], [-10.634, 4.423, -3.02], [-7.596, 4.423, -3.02], [-4.557, 4.423, -3.02], [-1.519, 1.426, -2.931], [-10.634, 1.426, -2.931], [-7.596, 1.426, -2.931], [-4.557, 1.426, -2.931], [0.0, 1.469, -1.897], [-9.115, 1.469, -1.897], [-6.076, 1.469, -1.897], [-3.038, 1.469, -1.897], [-1.519, 4.288, -1.087], [-10.634, 4.288, -1.087], [-7.596, 4.288, -1.087], [-4.557, 4.288, -1.087], [0.0, 3.079, -1.02], [-9.115, 3.079, -1.02], [-6.076, 3.079, -1.02], [-3.038, 3.079, -1.02], [0.0, 5.69, -0.913], [-9.115, 5.69, -0.913], [-6.076, 5.69, -0.913], [-3.038, 5.69, -0.913], [-1.519, 4.504, 0.913], [-10.634, 4.504, 0.913], [-7.596, 4.504, 0.913], [-4.557, 4.504, 0.913], [-1.519, 1.308, 1.02], [-10.634, 1.308, 1.02], [-7.596, 1.308, 1.02], [-4.557, 1.308, 1.02], [0.0, 0.099, 1.087], [-9.115, 0.099, 1.087], [-6.076, 0.099, 1.087], [-3.038, 0.099, 1.087], [-1.519, 2.918, 1.897], [-10.634, 2.918, 1.897], [-7.596, 2.918, 1.897], [-4.557, 2.918, 1.897], [0.0, 2.961, 2.931], [-9.115, 2.961, 2.931], [-6.076, 2.961, 2.931], [-3.038, 2.961, 2.931], [0.0, 5.772, 3.02], [-9.115, 5.772, 3.02], [-6.076, 5.772, 3.02], [-3.038, 5.772, 3.02], [-10.634, 0.006, 4.054], [-7.596, 0.006, 4.054], [-4.557, 0.006, 4.054], [-1.519, 0.006, 4.054], [0.0, 2.826, 4.864], [-9.115, 2.826, 4.864], [-6.076, 2.826, 4.864], [-3.038, 2.826, 4.864], [-10.634, 1.616, 4.931], [-7.596, 1.616, 4.931], [-4.557, 1.616, 4.931], [-1.519, 1.616, 4.931], [-10.636, 4.228, 5.054], [-7.598, 4.228, 5.052], [-4.555, 4.228, 5.052], [-1.516, 4.228, 5.054], [-6.076, 3.042, 6.868], [-9.117, 3.04, 6.876], [-3.035, 3.04, 6.876], [0.0, 3.038, 6.88], [-6.077, 5.627, 6.955], [-3.037, 5.626, 6.97], [-9.118, 5.626, 6.97], [-0.001, 5.628, 6.976], [-4.559, 4.43, 7.059], [-7.597, 4.43, 7.059], [-10.637, 4.428, 7.063], [-1.519, 4.428, 7.063], [-6.074, 1.438, 7.782], [-3.03, 1.439, 7.797], [-9.118, 1.439, 7.797], [-12.151, 1.439, 7.81], [-7.592, 1.471, 8.815], [-4.558, 1.471, 8.814], [-1.519, 1.469, 8.84], [-10.63, 1.469, 8.841], [-7.591, 4.323, 9.028], [-4.565, 4.324, 9.028], [-10.633, 4.323, 9.037], [-1.523, 4.323, 9.037], [-3.047, 4.342, 10.076], [-9.108, 4.341, 10.075], [-6.077, 4.338, 10.089], [-0.001, 4.331, 10.083], [-4.569, 1.444, 10.697], [-7.584, 1.443, 10.698], [-1.522, 1.43, 10.734], [-10.632, 1.429, 10.735], [-3.056, 0.179, 10.971], [-6.075, 0.182, 10.971], [-9.095, 0.18, 10.97], [0.001, 0.164, 10.987], [-3.055, 2.71, 11.001], [-6.078, 2.698, 10.998], [-9.102, 2.709, 11.0], [-0.002, 2.699, 11.005], [-10.178, 1.877, 13.821], [-1.968, 1.878, 13.822], [0.003, 5.236, 14.923], [-8.033, 5.475, 14.967], [-4.116, 5.479, 14.971], [0.004, 2.585, 15.409], [-8.198, 2.428, 15.426], [-3.946, 2.424, 15.43], [-10.172, 0.546, 16.244], [-1.973, 0.546, 16.246], [-6.076, 0.605, 16.417], [-6.074, 3.176, 16.764], [-2.037, 3.141, 16.937], [-10.111, 3.14, 16.937], [-4.039, 4.715, 17.513], [-8.112, 4.716, 17.513], [0.002, 4.726, 17.542], [-8.116, 1.745, 18.313], [0.001, 1.761, 18.324], [-4.035, 1.743, 18.313], [-10.131, 0.26, 19.026], [-2.021, 0.26, 19.027], [-6.076, 0.256, 19.037], [-10.128, 3.513, 19.47], [-2.021, 3.512, 19.471], [-6.074, 3.492, 19.353], [-8.098, 5.343, 20.513], [0.0, 5.353, 20.526], [-4.055, 5.343, 20.513], [-8.079, 2.757, 20.838], [0.002, 2.751, 20.866], [-4.071, 2.757, 20.838], [-10.116, 1.257, 21.581], [-2.036, 1.257, 21.582], [-6.076, 1.25, 21.583], [-10.128, 4.181, 22.382], [-2.029, 4.181, 22.382], [-6.078, 4.166, 22.364], [-8.1, 5.666, 23.12], [-0.002, 5.67, 23.127], [-4.055, 5.666, 23.12], [-8.102, 2.432, 23.435], [-0.001, 2.433, 23.448], [-4.051, 2.431, 23.435], [-10.126, 0.584, 24.578], [-2.03, 0.583, 24.58], [-6.078, 0.586, 24.577], [-10.125, 3.166, 24.887], [-2.03, 3.166, 24.888], [-6.077, 3.165, 24.883], [-8.102, 4.659, 25.639], [-0.002, 4.661, 25.645], [-4.055, 4.66, 25.64], [-8.111, 1.75, 26.409], [-0.003, 1.746, 26.409], [-4.045, 1.751, 26.413], [-10.14, 0.258, 27.178], [-2.019, 0.259, 27.182], [-6.077, 0.265, 27.174], [-10.136, 3.5, 27.485], [-2.022, 3.5, 27.487], [-6.074, 3.498, 27.484], [-8.107, 5.343, 28.629], [-0.003, 5.319, 28.666], [-4.048, 5.345, 28.634], [-8.11, 2.756, 28.907], [-0.002, 2.729, 28.905], [-4.044, 2.758, 28.918], [-10.123, 1.231, 29.708], [-2.034, 1.236, 29.721], [-6.077, 1.274, 29.688]]}, "structure_relaxed_in_r2scan": {"lattice_angstrom": [[0.0, 5.808, 0.0], [-12.153, 0.0, 0.0], [4.76, 0.088, 46.979]], "species": ["Rh", "Rh", "Rh", "Sb", "Sb", "Sb", "Rh", "Rh", "Rh", "Rh", "Sb", "Sb", "Sb", "O", "O", "O", "O", "O", "O", "O", "O", "Ga", "Ga", "Ga", "Ga", "Ga", "Ga", "Ga", "Ga", "O", "O", "O", "O", "O", "O", "O", "O", "Ga", "Ga", "Ga", "Ga", "Ga", "Ga", "Ga", "Ga", "O", "O", "O", "O", "O", "O", "O", "O", "O", "O", "O", "O", "O", "O", "O", "O", "Ga", "Ga", "Ga", "Ga", "Ga", "Ga", "Ga", "Ga", "O", "O", "O", "O", "O", "O", "O", "O", "Ga", "Ga", "Ga", "Ga", "Ga", "Ga", "Ga", "Ga", "O", "O", "O", "O", "O", "O", "O", "O", "O", "O", "O", "O", "O", "O", "O", "O", "Ga", "Ga", "Ga", "Ga", "Ga", "Ga", "Ga", "Ga", "O", "O", "O", "O", "O", "O", "O", "O", "Ga", "Ga", "Ga", "Ga", "Ga", "Ga", "Ga", "Ga", "O", "O", "O", "O", "O", "O", "O", "O", "O", "O", "O", "O", "O", "O", "O", "O", "Ga", "Ga", "Ga", "Ga", "Ga", "Ga", "Ga", "Ga", "O", "O", "O", "O", "O", "O", "O", "O", "Ga", "Ga", "Ga", "Ga", "Ga", "Ga", "Ga", "Ga", "O", "O", "O", "O", "O", "O", "O", "O", "Sb", "Sb", "Sb", "Sb", "Sb", "Rh", "Rh", "Rh", "Rh", "Rh", "Rh", "Sb", "Sb", "Sb", "Rh", "Rh", "Rh", "Rh", "Rh", "Rh", "Sb", "Sb", "Sb", "Rh", "Rh", "Rh", "Rh", "Rh", "Rh", "Sb", "Sb", "Sb", "Rh", "Rh", "Rh", "Rh", "Rh", "Rh", "Sb", "Sb", "Sb", "Rh", "Rh", "Rh", "Rh", "Rh", "Rh", "Sb", "Sb", "Sb", "Rh", "Rh", "Rh", "Rh", "Rh", "Rh", "Sb", "Sb", "Sb", "Rh", "Rh", "Rh", "Rh", "Rh", "Rh", "Sb", "Sb", "Sb", "Rh", "Rh", "Rh"], "cartesian_positions_angstrom": [[-10.839, 4.079, -16.498], [-6.764, 4.041, -16.389], [-2.756, 4.041, -16.376], [-8.715, 5.55, -15.728], [-0.806, 5.545, -15.728], [-4.761, 5.558, -15.752], [-0.716, 2.286, -15.465], [-4.753, 2.236, -15.474], [-8.81, 2.294, -15.453], [-10.838, 0.48, -14.57], [-6.76, 2.84, -14.047], [-2.749, 2.835, -14.032], [-10.85, 3.068, -14.02], [-4.564, 1.687, -10.978], [-1.5, 1.686, -10.964], [-7.612, 1.684, -10.954], [-10.629, 1.685, -10.942], [-4.564, 4.216, -10.963], [-1.498, 4.213, -10.942], [-7.614, 4.209, -10.93], [-10.627, 4.205, -10.896], [-3.036, 2.951, -10.765], [-12.151, 2.946, -10.688], [-6.079, 2.949, -10.739], [-9.115, 2.943, -10.674], [-4.559, 0.052, -10.081], [-1.514, 0.051, -10.069], [-7.6, 0.048, -10.06], [-10.632, 0.051, -10.04], [-3.04, 0.06, -9.019], [-6.074, 0.06, -9.013], [-0.003, 0.064, -8.995], [-9.111, 0.065, -8.989], [-3.037, 2.922, -8.848], [-12.151, 2.918, -8.797], [-6.079, 2.921, -8.832], [-9.114, 2.918, -8.786], [-1.533, 2.951, -7.803], [-4.553, 2.95, -7.823], [-10.637, 2.953, -7.772], [-7.583, 2.951, -7.788], [-3.042, 5.767, -7.062], [-6.071, 5.766, -7.059], [-0.006, 5.764, -7.049], [-9.111, 5.763, -7.046], [-4.555, 4.562, -6.959], [-1.527, 4.564, -6.948], [-10.635, 4.57, -6.931], [-7.588, 4.566, -6.939], [-4.556, 1.35, -6.872], [-1.527, 1.347, -6.864], [-10.635, 1.342, -6.854], [-7.589, 1.345, -6.859], [-3.041, 0.164, -5.037], [-0.005, 0.165, -5.034], [-9.112, 0.165, -5.032], [-6.071, 0.164, -5.036], [-3.038, 2.77, -4.931], [0.0, 2.77, -4.931], [-9.115, 2.77, -4.931], [-6.076, 2.77, -4.931], [-1.519, 1.561, -4.864], [-10.634, 1.561, -4.864], [-7.596, 1.561, -4.864], [-4.557, 1.561, -4.864], [-3.038, 4.38, -4.054], [0.0, 4.38, -4.054], [-9.115, 4.38, -4.054], [-6.076, 4.38, -4.054], [-1.519, 4.423, -3.02], [-10.634, 4.423, -3.02], [-7.596, 4.423, -3.02], [-4.557, 4.423, -3.02], [-1.519, 1.426, -2.931], [-10.634, 1.426, -2.931], [-7.596, 1.426, -2.931], [-4.557, 1.426, -2.931], [0.0, 1.469, -1.897], [-9.115, 1.469, -1.897], [-6.076, 1.469, -1.897], [-3.038, 1.469, -1.897], [-1.519, 4.288, -1.087], [-10.634, 4.288, -1.087], [-7.596, 4.288, -1.087], [-4.557, 4.288, -1.087], [0.0, 3.079, -1.02], [-9.115, 3.079, -1.02], [-6.076, 3.079, -1.02], [-3.038, 3.079, -1.02], [0.0, 5.69, -0.913], [-9.115, 5.69, -0.913], [-6.076, 5.69, -0.913], [-3.038, 5.69, -0.913], [-1.519, 4.504, 0.913], [-10.634, 4.504, 0.913], [-7.596, 4.504, 0.913], [-4.557, 4.504, 0.913], [-1.519, 1.308, 1.02], [-10.634, 1.308, 1.02], [-7.596, 1.308, 1.02], [-4.557, 1.308, 1.02], [0.0, 0.099, 1.087], [-9.115, 0.099, 1.087], [-6.076, 0.099, 1.087], [-3.038, 0.099, 1.087], [-1.519, 2.918, 1.897], [-10.634, 2.918, 1.897], [-7.596, 2.918, 1.897], [-4.557, 2.918, 1.897], [0.0, 2.961, 2.931], [-9.115, 2.961, 2.931], [-6.076, 2.961, 2.931], [-3.038, 2.961, 2.931], [0.0, 5.772, 3.02], [-9.115, 5.772, 3.02], [-6.076, 5.772, 3.02], [-3.038, 5.772, 3.02], [-10.634, 0.006, 4.054], [-7.596, 0.006, 4.054], [-4.557, 0.006, 4.054], [-1.519, 0.006, 4.054], [0.0, 2.826, 4.864], [-9.115, 2.826, 4.864], [-6.076, 2.826, 4.864], [-3.038, 2.826, 4.864], [-10.634, 1.616, 4.931], [-7.596, 1.616, 4.931], [-4.557, 1.616, 4.931], [-1.519, 1.616, 4.931], [-10.638, 4.223, 5.038], [-7.599, 4.222, 5.034], [-4.554, 4.222, 5.034], [-1.515, 4.223, 5.038], [-6.077, 3.048, 6.855], [-9.118, 3.045, 6.864], [-3.036, 3.045, 6.864], [-0.0, 3.041, 6.872], [-6.077, 5.632, 6.929], [-3.035, 5.634, 6.949], [-9.118, 5.634, 6.949], [-0.0, 5.639, 6.962], [-4.556, 4.435, 7.055], [-7.597, 4.435, 7.055], [-10.636, 4.434, 7.06], [-1.517, 4.434, 7.06], [-6.077, 1.438, 7.775], [-3.029, 1.441, 7.803], [-9.124, 1.441, 7.803], [-12.153, 1.442, 7.828], [-7.59, 1.474, 8.801], [-4.563, 1.474, 8.801], [-1.524, 1.476, 8.843], [-10.629, 1.476, 8.843], [-7.586, 4.34, 9.006], [-4.567, 4.34, 9.006], [-10.627, 4.338, 9.012], [-1.526, 4.338, 9.012], [-3.048, 4.356, 10.066], [-9.105, 4.357, 10.066], [-6.077, 4.351, 10.08], [-0.0, 4.354, 10.064], [-4.568, 1.456, 10.693], [-7.586, 1.456, 10.693], [-1.524, 1.45, 10.756], [-10.629, 1.45, 10.756], [-3.063, 0.192, 10.948], [-6.077, 0.194, 10.952], [-9.09, 0.191, 10.949], [0.0, 0.187, 10.944], [-3.066, 2.72, 10.957], [-6.077, 2.709, 10.968], [-9.087, 2.721, 10.958], [0.0, 2.724, 10.964], [-10.33, 1.84, 13.861], [-1.822, 1.839, 13.861], [0.0, 5.233, 14.853], [-8.005, 5.475, 14.922], [-4.147, 5.475, 14.922], [0.0, 2.687, 15.546], [-8.188, 2.378, 15.368], [-3.965, 2.378, 15.368], [-10.162, 0.552, 16.221], [-1.99, 0.553, 16.222], [-6.076, 0.611, 16.421], [-6.076, 3.167, 16.753], [-2.105, 3.166, 16.921], [-10.048, 3.166, 16.921], [-4.07, 4.732, 17.469], [-8.082, 4.732, 17.468], [0.0, 4.775, 17.521], [-8.125, 1.713, 18.317], [0.0, 1.775, 18.286], [-4.028, 1.713, 18.317], [-10.15, 0.227, 19.021], [-2.003, 0.227, 19.021], [-6.076, 0.217, 19.048], [-10.142, 3.472, 19.453], [-2.011, 3.472, 19.453], [-6.077, 3.447, 19.345], [-8.111, 5.316, 20.495], [0.0, 5.318, 20.527], [-4.042, 5.316, 20.495], [-8.086, 2.757, 20.85], [0.0, 2.75, 20.892], [-4.067, 2.757, 20.85], [-10.118, 1.231, 21.548], [-2.035, 1.232, 21.547], [-6.077, 1.223, 21.547], [-10.121, 4.149, 22.412], [-2.032, 4.149, 22.412], [-6.077, 4.136, 22.391], [-8.098, 5.664, 23.102], [-0.0, 5.668, 23.114], [-4.055, 5.664, 23.102], [-8.101, 2.412, 23.443], [0.0, 2.412, 23.464], [-4.053, 2.412, 23.443], [-10.124, 0.581, 24.576], [-2.029, 0.581, 24.577], [-6.077, 0.581, 24.575], [-10.122, 3.143, 24.907], [-2.031, 3.143, 24.906], [-6.077, 3.141, 24.907], [-8.1, 4.667, 25.618], [-0.0, 4.667, 25.617], [-4.053, 4.667, 25.618], [-8.105, 1.75, 26.451], [-0.0, 1.746, 26.44], [-4.048, 1.75, 26.453], [-10.128, 0.238, 27.168], [-2.026, 0.24, 27.17], [-6.076, 0.242, 27.173], [-10.132, 3.495, 27.502], [-2.023, 3.495, 27.501], [-6.075, 3.495, 27.505], [-8.102, 5.327, 28.641], [-0.002, 5.31, 28.624], [-4.051, 5.328, 28.643], [-8.111, 2.758, 28.943], [-0.001, 2.736, 28.932], [-4.042, 2.758, 28.948], [-10.128, 1.195, 29.686], [-2.026, 1.198, 29.693], [-6.077, 1.262, 29.677]]}}, {"contact_face": "(100)", "contact_strains_percent": [6.4, -0.2], "area_angstrom2": 70.6, "formula": "Ga64O96Rh33Sb21", "electron_barrier_eV": 0.81, "hole_barrier_eV": 3.38, "interface_energy_J_per_m2": 1.39, "k_mesh": [4, 4, 1], "largest_force_eV_per_angstrom": 0.077, "relaxation_settled": true, "thickest_mixed_layer_angstrom": 0.0, "contact_atoms": 54, "contact_atoms_over_3.6_angstrom_from_the_semiconductors": 47, "structure_from_the_learned_potential": {"lattice_angstrom": [[6.077, 5.808, 0.0], [-6.077, 5.808, 0.0], [-3.411, 2.333, 39.405]], "species": ["Sb", "Sb", "Rh", "Rh", "Rh", "Rh", "Rh", "Rh", "Rh", "Rh", "Sb", "Sb", "Sb", "Sb", "Sb", "O", "O", "O", "O", "O", "O", "O", "O", "Ga", "Ga", "Ga", "Ga", "Ga", "Ga", "Ga", "Ga", "O", "O", "O", "O", "O", "O", "O", "O", "Ga", "Ga", "Ga", "Ga", "Ga", "Ga", "Ga", "Ga", "O", "O", "O", "O", "O", "O", "O", "O", "O", "O", "O", "O", "O", "O", "O", "O", "Ga", "Ga", "Ga", "Ga", "Ga", "Ga", "Ga", "Ga", "O", "O", "O", "O", "O", "O", "O", "O", "Ga", "Ga", "Ga", "Ga", "Ga", "Ga", "Ga", "Ga", "O", "O", "O", "O", "O", "O", "O", "O", "O", "O", "O", "O", "O", "O", "O", "O", "Ga", "Ga", "Ga", "Ga", "Ga", "Ga", "Ga", "Ga", "O", "O", "O", "O", "O", "O", "O", "O", "Ga", "Ga", "Ga", "Ga", "Ga", "Ga", "Ga", "Ga", "O", "O", "O", "O", "O", "O", "O", "O", "O", "O", "O", "O", "O", "O", "O", "O", "Ga", "Ga", "Ga", "Ga", "Ga", "Ga", "Ga", "Ga", "O", "O", "O", "O", "O", "O", "O", "O", "Ga", "Ga", "Ga", "Ga", "Ga", "Ga", "Ga", "Ga", "O", "O", "O", "O", "O", "O", "O", "O", "Sb", "Sb", "Rh", "Sb", "Sb", "Rh", "Rh", "Rh", "Rh", "Rh", "Rh", "Rh", "Rh", "Sb", "Sb", "Sb", "Sb", "Rh", "Rh", "Rh", "Rh", "Rh", "Rh", "Rh", "Rh", "Sb", "Sb", "Sb", "Sb", "Rh", "Rh", "Rh", "Rh", "Rh", "Rh", "Rh", "Rh", "Sb", "Sb"], "cartesian_positions_angstrom": [[5.202, 5.106, -16.994], [2.012, 7.933, -16.988], [1.006, 1.133, -16.835], [-2.059, 3.978, -16.87], [3.018, 3.011, -15.812], [0.295, 6.134, -15.967], [4.192, 7.173, -15.776], [1.282, 10.054, -15.685], [0.03, 3.362, -14.957], [-2.441, 6.045, -14.909], [2.584, 5.335, -14.735], [-0.699, 8.376, -14.726], [-2.588, 3.465, -14.222], [-4.65, 7.15, -14.253], [-0.271, 5.496, -13.455], [1.511, 7.488, -11.018], [1.528, 1.681, -11.013], [-1.513, 1.689, -10.995], [-1.523, 7.494, -11.003], [-1.517, 4.213, -10.968], [1.52, 4.2, -10.983], [1.518, 10.01, -10.978], [-1.521, 10.013, -10.993], [-3.046, 2.934, -10.728], [0.003, 2.928, -10.703], [-0.002, 8.757, -10.719], [3.045, 2.95, -10.705], [1.52, 5.856, -10.088], [4.559, 5.851, -10.091], [-4.557, 5.848, -10.088], [-1.521, 5.865, -10.062], [3.039, 5.864, -9.043], [-3.044, 5.872, -9.032], [0.001, 0.062, -9.042], [0.006, 5.868, -9.032], [-3.04, 2.912, -8.838], [0.005, 2.913, -8.824], [-0.002, 8.72, -8.833], [3.039, 2.913, -8.823], [-1.522, 2.946, -7.801], [1.52, 8.755, -7.802], [1.522, 2.948, -7.787], [-1.516, 8.756, -7.792], [3.039, 5.768, -7.064], [-3.04, 5.765, -7.058], [0.002, 5.766, -7.058], [-0.0, 11.575, -7.064], [-1.519, 4.567, -6.975], [-4.559, 4.566, -6.973], [1.522, 4.568, -6.965], [4.559, 4.569, -6.971], [4.556, 7.153, -6.879], [1.521, 7.154, -6.878], [-4.558, 7.152, -6.874], [-1.517, 7.151, -6.876], [-3.037, 5.965, -5.055], [0.0, 0.158, -5.055], [0.0, 5.966, -5.054], [3.039, 5.967, -5.054], [-3.038, 8.578, -4.931], [0.0, 2.77, -4.931], [0.0, 8.578, -4.931], [3.038, 8.578, -4.931], [-1.519, 7.369, -4.864], [1.519, 1.561, -4.864], [1.519, 7.369, -4.864], [-1.519, 1.561, -4.864], [-3.038, 4.38, -4.054], [0.0, 10.188, -4.054], [0.0, 4.38, -4.054], [3.038, 4.38, -4.054], [-1.519, 4.423, -3.02], [-4.557, 4.423, -3.02], [1.519, 4.423, -3.02], [4.557, 4.423, -3.02], [-1.519, 7.234, -2.931], [-4.557, 7.234, -2.931], [1.519, 7.234, -2.931], [4.557, 7.234, -2.931], [0.0, 7.276, -1.897], [-3.038, 7.276, -1.897], [3.038, 7.276, -1.897], [0.0, 1.469, -1.897], [-1.519, 4.288, -1.087], [1.519, 10.096, -1.087], [1.519, 4.288, -1.087], [-1.519, 10.096, -1.087], [0.0, 3.079, -1.02], [-3.038, 3.079, -1.02], [3.038, 3.079, -1.02], [0.0, 8.886, -1.02], [0.0, 5.69, -0.913], [-3.038, 5.69, -0.913], [3.038, 5.69, -0.913], [0.0, 11.498, -0.913], [-1.519, 4.504, 0.913], [-4.557, 4.504, 0.913], [1.519, 4.504, 0.913], [4.557, 4.504, 0.913], [-1.519, 7.116, 1.02], [-4.557, 7.116, 1.02], [1.519, 7.116, 1.02], [4.557, 7.116, 1.02], [0.0, 5.907, 1.087], [-3.038, 5.907, 1.087], [3.038, 5.907, 1.087], [0.0, 0.099, 1.087], [-1.519, 2.918, 1.897], [1.519, 8.726, 1.897], [1.519, 2.918, 1.897], [-1.519, 8.726, 1.897], [0.0, 2.961, 2.931], [-3.038, 2.961, 2.931], [3.038, 2.961, 2.931], [0.0, 8.769, 2.931], [0.0, 5.772, 3.02], [-3.038, 5.772, 3.02], [3.038, 5.772, 3.02], [0.0, 11.58, 3.02], [1.519, 5.814, 4.054], [-1.519, 5.814, 4.054], [4.557, 5.814, 4.054], [-4.557, 5.814, 4.054], [0.0, 2.826, 4.864], [3.038, 8.634, 4.864], [-3.038, 8.634, 4.864], [0.0, 8.634, 4.864], [1.519, 1.616, 4.931], [-1.519, 1.616, 4.931], [-1.519, 7.424, 4.931], [1.519, 7.424, 4.931], [1.52, 4.231, 5.06], [-1.52, 4.231, 5.06], [-1.52, 10.037, 5.059], [1.52, 10.038, 5.06], [-0.0, 3.041, 6.879], [-3.034, 3.042, 6.882], [-0.0, 8.848, 6.884], [3.035, 3.04, 6.885], [-0.0, 11.434, 6.976], [3.036, 5.626, 6.986], [-3.037, 5.628, 6.986], [-0.003, 5.629, 6.985], [-4.556, 4.429, 7.054], [4.555, 4.427, 7.053], [1.514, 4.43, 7.058], [-1.519, 4.429, 7.062], [0.003, 1.44, 7.794], [3.042, 7.251, 7.802], [-3.039, 7.251, 7.81], [-0.001, 7.25, 7.812], [4.565, 7.289, 8.841], [1.526, 7.283, 8.839], [1.512, 1.477, 8.846], [-1.522, 7.277, 8.848], [1.526, 10.136, 9.028], [-1.52, 10.137, 9.028], [1.504, 4.307, 9.04], [-1.513, 4.306, 9.051], [0.004, 10.152, 10.06], [3.035, 4.335, 10.064], [-3.039, 4.343, 10.082], [-0.0, 4.342, 10.103], [4.548, 7.241, 10.719], [1.517, 7.254, 10.726], [-4.543, 7.244, 10.731], [-1.526, 7.249, 10.744], [3.042, 5.985, 10.964], [0.012, 5.991, 10.97], [0.002, 0.181, 10.971], [0.013, 8.522, 10.972], [-3.048, 5.978, 10.99], [-3.052, 8.513, 10.986], [3.04, 8.513, 11.013], [-0.011, 2.712, 11.091], [1.92, 4.625, 13.656], [-1.019, 7.579, 13.732], [-0.03, 2.82, 13.664], [-5.8, 6.05, 14.047], [-2.649, 3.171, 14.042], [1.465, 7.096, 14.385], [-1.653, 10.012, 14.402], [-0.764, 5.22, 15.081], [-3.625, 8.028, 15.101], [1.357, 9.899, 15.35], [4.299, 6.933, 15.423], [2.134, 4.877, 16.268], [-0.89, 7.791, 16.323], [0.174, 3.025, 16.28], [-2.932, 5.893, 16.337], [-1.371, 10.307, 16.894], [1.689, 7.399, 16.881], [-5.462, 6.347, 16.961], [-2.373, 3.419, 16.954], [-3.214, 8.451, 17.855], [-0.176, 5.526, 17.844], [3.758, 6.519, 18.231], [0.724, 9.419, 18.201], [-0.066, 2.803, 18.884], [-3.114, 5.727, 18.914], [1.9, 4.65, 19.24], [-1.124, 7.547, 19.231], [-5.68, 6.12, 19.586], [-2.621, 3.22, 19.561], [-1.591, 10.06, 19.865], [1.451, 7.165, 19.86], [-3.862, 7.966, 20.583], [-0.825, 5.023, 20.573], [4.386, 7.012, 20.957], [1.373, 9.909, 20.927], [2.087, 4.91, 21.888], [-0.799, 7.72, 21.862], [0.156, 3.029, 21.951], [-2.871, 5.985, 21.953]]}, "structure_relaxed_in_r2scan": {"lattice_angstrom": [[6.077, 5.808, 0.0], [-6.077, 5.808, 0.0], [-3.375, 2.335, 39.523]], "species": ["Sb", "Sb", "Rh", "Rh", "Rh", "Rh", "Rh", "Rh", "Rh", "Rh", "Sb", "Sb", "Sb", "Sb", "Sb", "O", "O", "O", "O", "O", "O", "O", "O", "Ga", "Ga", "Ga", "Ga", "Ga", "Ga", "Ga", "Ga", "O", "O", "O", "O", "O", "O", "O", "O", "Ga", "Ga", "Ga", "Ga", "Ga", "Ga", "Ga", "Ga", "O", "O", "O", "O", "O", "O", "O", "O", "O", "O", "O", "O", "O", "O", "O", "O", "Ga", "Ga", "Ga", "Ga", "Ga", "Ga", "Ga", "Ga", "O", "O", "O", "O", "O", "O", "O", "O", "Ga", "Ga", "Ga", "Ga", "Ga", "Ga", "Ga", "Ga", "O", "O", "O", "O", "O", "O", "O", "O", "O", "O", "O", "O", "O", "O", "O", "O", "Ga", "Ga", "Ga", "Ga", "Ga", "Ga", "Ga", "Ga", "O", "O", "O", "O", "O", "O", "O", "O", "Ga", "Ga", "Ga", "Ga", "Ga", "Ga", "Ga", "Ga", "O", "O", "O", "O", "O", "O", "O", "O", "O", "O", "O", "O", "O", "O", "O", "O", "Ga", "Ga", "Ga", "Ga", "Ga", "Ga", "Ga", "Ga", "O", "O", "O", "O", "O", "O", "O", "O", "Ga", "Ga", "Ga", "Ga", "Ga", "Ga", "Ga", "Ga", "O", "O", "O", "O", "O", "O", "O", "O", "Sb", "Sb", "Rh", "Sb", "Sb", "Rh", "Rh", "Rh", "Rh", "Rh", "Rh", "Rh", "Rh", "Sb", "Sb", "Sb", "Sb", "Rh", "Rh", "Rh", "Rh", "Rh", "Rh", "Rh", "Rh", "Sb", "Sb", "Sb", "Sb", "Rh", "Rh", "Rh", "Rh", "Rh", "Rh", "Rh", "Rh", "Sb", "Sb"], "cartesian_positions_angstrom": [[5.132, 5.048, -16.996], [1.984, 7.925, -16.995], [0.968, 1.116, -16.871], [-2.094, 3.997, -16.926], [3.064, 3.074, -16.007], [0.258, 6.084, -16.079], [4.183, 7.17, -15.861], [1.24, 10.069, -15.738], [0.042, 3.321, -15.048], [-2.434, 6.151, -15.0], [2.537, 5.326, -14.781], [-0.728, 8.325, -14.793], [-2.532, 3.532, -14.303], [-4.693, 7.097, -14.3], [-0.241, 5.475, -13.534], [1.521, 7.498, -10.965], [1.529, 1.684, -10.947], [-1.509, 1.685, -10.968], [-1.524, 7.504, -10.944], [-1.516, 4.198, -10.908], [1.532, 4.19, -10.924], [1.517, 10.012, -10.944], [-1.517, 10.012, -10.949], [-3.038, 2.938, -10.727], [0.006, 2.928, -10.698], [0.003, 8.756, -10.709], [3.046, 2.945, -10.685], [1.522, 5.856, -10.081], [4.561, 5.854, -10.082], [-4.555, 5.847, -10.07], [-1.515, 5.861, -10.06], [3.042, 5.866, -9.018], [-3.038, 5.868, -9.006], [-0.0, 0.057, -9.013], [0.009, 5.871, -9.009], [-3.038, 2.914, -8.82], [0.005, 2.913, -8.803], [0.001, 8.728, -8.81], [3.043, 2.919, -8.793], [-1.522, 2.95, -7.799], [1.524, 8.758, -7.798], [1.521, 2.952, -7.783], [-1.511, 8.76, -7.783], [3.04, 5.768, -7.061], [-3.037, 5.763, -7.056], [0.003, 5.765, -7.057], [0.002, 11.574, -7.059], [-1.517, 4.565, -6.949], [-4.556, 4.565, -6.947], [1.522, 4.569, -6.942], [4.56, 4.569, -6.942], [4.556, 7.154, -6.862], [1.522, 7.154, -6.861], [-4.557, 7.151, -6.858], [-1.515, 7.152, -6.859], [-3.037, 5.971, -5.035], [0.001, 0.164, -5.034], [0.001, 5.972, -5.034], [3.039, 5.972, -5.034], [-3.038, 8.578, -4.931], [0.0, 2.77, -4.931], [0.0, 8.578, -4.931], [3.038, 8.578, -4.931], [-1.519, 7.369, -4.864], [1.519, 1.561, -4.864], [1.519, 7.369, -4.864], [-1.519, 1.561, -4.864], [-3.038, 4.38, -4.054], [0.0, 10.188, -4.054], [0.0, 4.38, -4.054], [3.038, 4.38, -4.054], [-1.519, 4.423, -3.02], [-4.557, 4.423, -3.02], [1.519, 4.423, -3.02], [4.557, 4.423, -3.02], [-1.519, 7.234, -2.931], [-4.557, 7.234, -2.931], [1.519, 7.234, -2.931], [4.557, 7.234, -2.931], [0.0, 7.276, -1.897], [-3.038, 7.276, -1.897], [3.038, 7.276, -1.897], [0.0, 1.469, -1.897], [-1.519, 4.288, -1.087], [1.519, 10.096, -1.087], [1.519, 4.288, -1.087], [-1.519, 10.096, -1.087], [0.0, 3.079, -1.02], [-3.038, 3.079, -1.02], [3.038, 3.079, -1.02], [0.0, 8.886, -1.02], [0.0, 5.69, -0.913], [-3.038, 5.69, -0.913], [3.038, 5.69, -0.913], [0.0, 11.498, -0.913], [-1.519, 4.504, 0.913], [-4.557, 4.504, 0.913], [1.519, 4.504, 0.913], [4.557, 4.504, 0.913], [-1.519, 7.116, 1.02], [-4.557, 7.116, 1.02], [1.519, 7.116, 1.02], [4.557, 7.116, 1.02], [0.0, 5.907, 1.087], [-3.038, 5.907, 1.087], [3.038, 5.907, 1.087], [0.0, 0.099, 1.087], [-1.519, 2.918, 1.897], [1.519, 8.726, 1.897], [1.519, 2.918, 1.897], [-1.519, 8.726, 1.897], [0.0, 2.961, 2.931], [-3.038, 2.961, 2.931], [3.038, 2.961, 2.931], [0.0, 8.769, 2.931], [0.0, 5.772, 3.02], [-3.038, 5.772, 3.02], [3.038, 5.772, 3.02], [0.0, 11.58, 3.02], [1.519, 5.814, 4.054], [-1.519, 5.814, 4.054], [4.557, 5.814, 4.054], [-4.557, 5.814, 4.054], [0.0, 2.826, 4.864], [3.038, 8.634, 4.864], [-3.038, 8.634, 4.864], [0.0, 8.634, 4.864], [1.519, 1.616, 4.931], [-1.519, 1.616, 4.931], [-1.519, 7.424, 4.931], [1.519, 7.424, 4.931], [1.521, 4.224, 5.035], [-1.518, 4.224, 5.034], [-1.518, 10.03, 5.032], [1.521, 10.031, 5.034], [0.002, 3.047, 6.855], [-3.033, 3.048, 6.856], [0.0, 8.85, 6.862], [3.042, 3.042, 6.862], [0.004, 11.44, 6.934], [3.043, 5.632, 6.939], [-3.032, 5.639, 6.948], [0.001, 5.639, 6.951], [-4.552, 4.436, 7.049], [4.562, 4.43, 7.048], [1.52, 4.437, 7.05], [-1.516, 4.438, 7.054], [0.006, 1.439, 7.779], [3.045, 7.248, 7.783], [-3.029, 7.25, 7.809], [-0.003, 7.25, 7.814], [4.566, 7.288, 8.802], [1.533, 7.286, 8.805], [1.514, 1.474, 8.81], [-1.518, 7.28, 8.84], [1.53, 10.147, 8.995], [-1.511, 10.149, 8.997], [1.519, 4.325, 8.997], [-1.514, 4.324, 9.009], [0.01, 10.159, 10.05], [3.042, 4.348, 10.046], [-3.034, 4.351, 10.063], [0.006, 4.346, 10.064], [4.561, 7.254, 10.698], [1.528, 7.263, 10.705], [-4.548, 7.259, 10.708], [-1.517, 7.256, 10.762], [3.054, 6.001, 10.914], [0.025, 5.996, 10.909], [0.004, 0.189, 10.932], [0.032, 8.527, 10.93], [-3.054, 5.989, 10.942], [-3.053, 8.521, 10.93], [3.051, 8.521, 10.964], [-0.004, 2.71, 10.987], [1.849, 4.578, 13.709], [-1.131, 7.528, 13.753], [-0.111, 2.756, 13.829], [-5.772, 6.028, 14.18], [-2.688, 3.151, 14.15], [1.377, 7.06, 14.459], [-1.708, 9.981, 14.491], [-0.832, 5.187, 15.051], [-3.679, 7.945, 15.043], [1.335, 9.854, 15.468], [4.289, 6.903, 15.492], [2.167, 4.888, 16.259], [-0.901, 7.773, 16.306], [0.218, 3.052, 16.388], [-2.918, 5.894, 16.407], [-1.373, 10.294, 16.981], [1.673, 7.403, 16.955], [-5.444, 6.335, 17.022], [-2.352, 3.41, 17.005], [-3.18, 8.474, 17.862], [-0.118, 5.543, 17.832], [3.716, 6.504, 18.31], [0.66, 9.387, 18.306], [-0.095, 2.808, 18.927], [-3.136, 5.728, 18.942], [1.891, 4.651, 19.302], [-1.134, 7.536, 19.298], [-5.716, 6.108, 19.642], [-2.635, 3.217, 19.618], [-1.632, 10.058, 19.985], [1.446, 7.181, 19.978], [-3.919, 7.922, 20.599], [-0.846, 5.031, 20.595], [4.386, 7.024, 21.06], [1.4, 9.936, 20.999], [2.137, 4.887, 21.9], [-0.792, 7.729, 21.902], [0.153, 3.042, 21.989], [-2.873, 5.976, 21.993]]}}], "notes_on_the_results": {"notes": ["the search could add or remove atoms at the chemical potentials given, as if from a reservoir, and the interface energy includes what that gained; had the two crystals been their only source, with pure elements left over, the same cells would give 1.67 J/m², or less if those elements reacted in turn", "the valence edge is the highest level on the k-mesh, without spin–orbit coupling, so the gap and the hole barrier may be a little over this method's converged values"]}, "run_times": ["structure search with the learned potential PET-MAD, 3 runs (161 to 244 atoms): 879 to 1,201 s each on 16 vCPUs (AMD EPYC, Intel Xeon).", "r²SCAN relaxation, 3 runs (161 to 244 atoms): 377 to 1,381 s each on 16 vCPUs (AMD EPYC, Intel Xeon).", "r²SCAN single point (161 atoms): 761 s on 16 vCPUs (AMD EPYC).", "r²SCAN single point, 2 runs (214 to 244 atoms): 225 to 239 s each on 60 vCPUs (AMD EPYC)."]}